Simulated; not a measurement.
{"formula": "PuBr2F", "space_group": "P6_3/mmc", "property": "refractive index and optical absorption", "method": {"name": "r²SCAN+rVV10 by independent particles, moved to HSE06's gap, without excitons, local fields, phonons or spin–orbit coupling", "program": "dft", "known_error": "We have no test on magnets, and in our tests on 54 other crystals with direct gaps over 1.2 eV, it missed the refractive index measured below the gap by 3% on average."}, "notes": ["Spin–orbit coupling, which is left out, splits a partly filled f shell, and may change the gap and this spectrum markedly.", "The onsets share the error of HSE06's gap. We have no test on such magnets, and in our tests on four magnetic dioxides of actinides HSE06 missed the measured gap by 0.3 eV on average.", "The remaining notes are on the crystal's structure and ground state.", "A partly filled 5f shell has several states in r²SCAN, and a calculation can end in one that is up to 0.1 eV per atom above the lowest, with another gap and another ranking of the magnetic orders.", "r²SCAN puts the filled 5f levels of plutonium too high and the empty ones too low, so the real gap may be much wider than r²SCAN's, as it was by 1.5 to 2 eV in our tests of three dioxides.", "The ground state's two gaps alone don't show whether spin–orbit coupling has inverted the bands.", "r²SCAN+rVV10 can choose the wrong magnetic order, or give one to a crystal that really has none."], "caution": "Some of these results are doubtful; see the notes after them.", "structure": {"cell": {"a": 4.112, "c": 13.894}, "sites": [["Pu", "2b", 0, 0, 0.25], ["Br", "4f", "1/3", "2/3", 0.6103], ["F", "2c", "1/3", "2/3", 0.25]], "relaxed_in": "r²SCAN+rVV10", "starting_structure": "a calculated one, made by putting other elements into a structure from the Materials Project or the Crystallography Open Database and relaxing it with the learned potential PET-OMat"}, "values": {"refractive_index_at_long_wavelengths": 1.87, "electronic_permittivity": 3.51, "refractive_index_at_589_nm": 1.92, "refractive_index_at_589_nm_by_polarisation": {"across c": 1.93, "along c": 1.9}, "birefringence_at_long_wavelengths": 0.028, "birefringence_at_589_nm": 0.046, "abbe_number": 22, "onset_of_direct_absorption_at_1_per_μm_eV": 3.25, "onset_above_band_gap_eV": 0.03, "onset_of_direct_absorption_at_10_per_μm_eV": 3.26, "direct_absorption_at_589_nm_per_μm": 0, "efficiency_of_an_ideal_solar_cell_0.5_μm_thick_by_direct_absorption_percent": 2.4}, "ground_state": {"method": "r²SCAN+rVV10", "program": "dft", "energy_above_hull_meV_per_atom": 0, "magnetic_order": "ferromagnetic", "kind_of_order_is_decided_in_this_method": false}, "notes_on_the_results": {"notes": ["Every transition is moved up by 2.62 eV, which makes the least direct gap 3.25 eV, as in HSE06. The band gap in HSE06 is 3.22 eV, and without phonons nothing is absorbed between the two.", "The transition across r²SCAN+rVV10's least direct gap, at M, is weak: its Kane energy 2|p|²/m is 0.01 eV, as a mean over polarisations (0.02 across c and 0.00 along c). Several states lie at each end, and the Kane energy is summed over those at one end. No transition at that point up to 3.0 eV higher has a mean Kane energy of 1 eV. But absorption is strong just above that gap, so the transition across the least direct gap doesn't describe the edge.", "The polarisations' onsets lie close together: their spread, from where one reaches 1 per μm to where all do, is 0.05 eV.", "Up to 10 eV, the mean ε₂, smoothed, has a peak of 0.27 at 4.7 eV.", "The shift exceeds the gap that it corrects, so the strength of the absorption near the edge is uncertain. Where that absorption is strong, the index is uncertain too, even at long wavelengths. In a magnet one shift for all transitions is crude, and those within an ion's own shell, which colour many such crystals, are missing. Its magnetic order, with its orbitals, has less symmetry than the given structure, and so adds to any difference between polarisations. Domains, or warmth, would average that part out. Local fields would lower the index and the absorption most for light polarised perpendicular to its layers. In our tests on four layered semiconductors, that index less the one within the layers was 0.2 to 0.6 too high, so a large birefringence may be half the real one, and a small one many times too small or of the wrong sign. With Pu, spin–orbit coupling could lower the edge by as much as 1.2 eV. If p, d or f levels of Pu form a band edge, spin–orbit coupling mixes them, which can brighten a weak or forbidden transition, though not one that parity forbids. r²SCAN+rVV10 misplaces the f levels of Pu, so the transitions from or to them are unreliable.", "The order of its spins splits polarisations that the given structure makes alike, so the spread of the onsets is unsure, and the birefringence may owe something to that order.", "The remaining notes are on the crystal's structure and ground state.", "The ground state's moments on plutonium are the spins alone, without the orbital moments that spin–orbit coupling brings. The real moments on plutonium, and their order, may be quite different, or they may vanish.", "The magnetic order is undecided, since the lowest states are too close to rank with confidence.", "A distortion to a lower symmetry shifts atoms by up to 0.03 Å, which is averaged out in the structure that is given."]}, "run_times": {"this_property": ["HSE06 single point with band energies, 2 runs (8 atoms, 30 k-points, bands at 4 k-points, spin-polarised): 2.5 to 4.8 min each on 16 vCPUs.", "PBEsol+U single point, 2 runs (8 atoms, 12 k-points, spin-polarised): 12 to 15 s each on 4 vCPUs (Intel Xeon).", "PBEsol+U search for the lowest filling of the orbitals (8 atoms, 12 k-points, spin-polarised, light settings): 1.7 min on 4 vCPUs (Intel Xeon).", "r²SCAN+rVV10 single point with independent-particle optics, 2 runs (8 atoms, 243 k-points, spin-polarised): 72 s (1 k-point for the optics, 37 empty bands) and 2.3 min (62 empty bands) on 16 vCPUs (Intel Xeon).", "Together these used 3.0 vCPU-hours."]}}